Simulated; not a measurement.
{"formula": "LaVO4", "space_group": "P2_1/c", "property": "the electronic and static permittivities, Born charges and optical vibrations at Γ", "method": {"name": "the dielectric response, starting from the crystal as relaxed in HSE06+D3", "program": "our DFT code", "run_in": "HSE06+D3", "as_run": ["Our DFT code calculated the response to a field and the vibrations at Γ by perturbation theory in HSE06+D3, for the relaxed crystal. The force constants come from a coarser k-mesh than usual, and are corrected by the change that r²SCAN shows between the two."], "by_quantity": ["birefringence: HSE06+D3, of the electrons alone, at long wavelengths; in size", "refractive index: HSE06+D3, of the electrons alone, at long wavelengths"], "in_general": "Perturbation theory gives the electronic permittivity and, except in most magnets, the Born charges. Where it can't take the ground state's functional, another stands in. Harmonic vibrations give the ions' part. Against measurements, r²SCAN's electronic permittivity was typically 5% off (HSE06's 2%), at worst 31% high or 66% low, and the top frequency 3%. Across 120 crystals, r²SCAN's static permittivity was typically 4% off below 20, and 21% above. Our DFT code gives the electrons' response and force constants. A repeat uses VASP. Our own scripts take slopes where runs give only forces or Berry phases, impose symmetry and sum rules, find the modes, and apply Gonze and Lee's formulas."}, "notes": ["Our DFT code calculated the response to a field and the vibrations at Γ by perturbation theory in HSE06+D3, for the relaxed crystal. The force constants come from a coarser k-mesh than usual, and are corrected by the change that r²SCAN shows between the two."], "structure": {"cell": {"a": 6.655, "b": 7.212, "c": 8.313, "beta": 125.77}, "sites": [["La", "4e", 0.1742, 0.1568, 0.2773], ["V", "4e", 0.315, 0.6652, 0.1994], ["O", "4e", 0.1124, 0.6557, 0.6142], ["O", "4e", 0.1831, 0.0014, 0.7552], ["O", "4e", 0.3423, 0.6062, 0.0178], ["O", "4e", 0.3893, 0.2203, 0.1178]], "relaxed_in": "HSE06+D3", "starting_structure": "a measured one from the Crystallography Open Database"}, "values": {"electronic_permittivity": 3.97, "static_permittivity": 14.3, "refractive_index": 1.992, "birefringence": 0.126, "lowest_optical_vibration_at_Γ_in_cm⁻¹": 68, "highest_vibration_at_Γ_without_the_longitudinal_shift_in_cm⁻¹": 933, "highest_vibration_at_Γ_with_the_longitudinal_shift_in_cm⁻¹": 984}, "notes_on_the_results": {"notes": ["Electronic permittivity ε∞, with the ions held: 3.82 along b, and from 3.79 to 4.29 in the plane of a and c, with a mean of 3.97. Well below the gap and above the vibrations, the mean gives a refractive index of 1.992, and the birefringence is 0.126.", "Born charges in e, as means over directions: La +4.55 (principal values +4.22, +4.42 and +5.02), V +3.96 (principal values +3.49, +3.63 and +4.77), O1 −2.19 (principal values −3.65, −1.74 and −1.18), O2 −2.19 (principal values −3.82, −1.88 and −0.88), O3 −2.03 (principal values −3.67, −1.40 and −1.03), O4 −2.10 (principal values −3.67, −1.83 and −0.81).", "Static permittivity, with the ions free and the cell held: 12.3 along b, and from 12.6 to 18.0 in the plane of a and c, with a mean of 14.3. Of the 10.3 that the ions add to the mean, 2.22 comes from the vibration at 176 cm⁻¹ (kinetic energy 46% La and 44% O), 1.57 from that at 174 cm⁻¹ (36% O, 35% La and 29% V) and 1.31 from that at 136 cm⁻¹ (63% O, 24% La and 12% V). The lowest vibration that adds 0.1 or more is at 82 cm⁻¹ (76% La and 15% O), and adds 0.13. The polar vibrations' mean frequency, weighted by what each adds and taken over inverse squares, is 163 cm⁻¹.", "Optical vibrations at Γ, without the longitudinal shift, run from 68 to 933 cm⁻¹, and number 69. The lowest one's kinetic energy is 70% La and 23% O, and the highest one's 84% O and 16% V. With the field that a long polar wave brings, the highest frequency in any direction is 984 cm⁻¹, and that vibration's kinetic energy is 67% O and 32% V."]}, "run_times": {"this_calculation": ["Our DFT code, HSE06+D3 DFPT Γ-point phonons with their ground state (24 atoms, 12 k-points): 6.4 min on 16 vCPUs (AMD EPYC).", "Our DFT code, r²SCAN DFPT Γ-point phonons with their ground state, 2 runs (24 atoms): 25 s (12 k-points) and 55 s (36 k-points) on 16 vCPUs (AMD EPYC).", "Our DFT code, HSE06 single point (24 atoms, 8 k-points): 25 s on 16 vCPUs (AMD EPYC).", "Our DFT code, HSE06 DFPT permittivity and Born charges with their ground state (24 atoms, 8 k-points): 7.0 min on 16 vCPUs (AMD EPYC).", "Together these used 4.0 vCPU-hours."]}}